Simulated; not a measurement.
{"formula": "Nb4NiP", "space_group": "P4/mcc", "property": "relaxed structure and formation energy", "method": {"name": "r²SCAN", "program": "dft", "known_error": "On alloys and other crystals with few anions or none in our tests, it missed measured formation enthalpies by 0.05 eV per atom and volumes by 1.5% on average. Its competing phases and elements may have used one too. Put on one zero, their energies agreed within 0.13 meV per atom in nine of ten, but about one magnetic run in fifty ended in another state."}, "notes": ["A learned potential took the relaxation's first steps, and DFT finished it. No distortion of lower symmetry was looked for, except any that an order of spins or orbitals brings, so the crystal may be unstable against one.", "The hull is built from a list of measured and predicted phases of these elements, in the same method. Most of those were relaxed by a learned potential and then loosely by DFT, which in a few left the potential's cell as it was.", "In our tests the cohesive energies of 22 transition metals missed by 0.4 eV per atom on average, and a compound carries its elements' errors in proportion.", "The states at the Fermi level are averaged over about 0.1 eV.", "The formation energy is relative to bcc Nb, ferromagnetic fcc Ni and black P (measured enthalpies start from red P or else from white P, which lies higher).", "A real form can lie above another if it is made at high pressure or temperature. DFT can also misrank two forms, as r²SCAN puts rutile above anatase, and hcp Co above bcc."], "structure": {"cell": {"a": 6.142, "c": 4.963}, "sites": [["Nb", "8m", 0.1625, 0.3381, 0], ["Ni", "2a", 0, 0, 0.25], ["P", "2c", 0.5, 0.5, 0.25]], "relaxed_in": "r²SCAN", "before_relaxation": {"source": "a calculated one from the Materials Project", "space_group": "P4/mcc", "cell": {"a": 6.164, "c": 4.991}, "sites": [["Nb", "8m", 0.1643, 0.3396, 0], ["Ni", "2a", 0, 0, 0.25], ["P", "2c", 0.5, 0.5, 0.25]]}}, "values": {"formation_energy_eV_per_atom": -0.498, "energy_above_hull_meV_per_atom": 107, "cohesive_energy_eV_per_atom": 6.13, "band_gap_eV": 0.0, "states_at_fermi_level_per_eV_per_atom": 0.72, "unenhanced_sommerfeld_coefficient_mJ_per_K2_per_mol_of_atoms": 1.71, "density_g_per_cm3": 8.18, "volume_Å3_per_atom": 15.6, "magnetic_order": "none", "dimensions_of_bonding": 3, "is_polar": false, "nearest_neighbours_Å": {"Ni–Ni": 2.48, "P–P": 2.48, "Nb–P": 2.61}, "neighbours": {"Nb": "2 P at 2.61 Å, 2 Ni at 2.62 Å and 11 Nb at 2.82 to 3.26 Å", "Ni": "2 Ni at 2.48 Å and 8 Nb at 2.62 Å", "P": "2 P at 2.48 Å and 8 Nb at 2.61 Å"}, "lowest_mixture_of_other_formulas": [{"formula": "Nb3P", "space_group": "P4_2/n", "share_of_atoms": 0.615, "formation_energy_eV_per_atom": -0.727, "structure_is_from": "the Materials Project"}, {"formula": "Nb7Ni6", "space_group": "R-3m", "share_of_atoms": 0.333, "formation_energy_eV_per_atom": -0.21, "structure_is_from": "the Materials Project"}, {"formula": "Nb2NiP", "space_group": "P2_1/m", "share_of_atoms": 0.051, "formation_energy_eV_per_atom": -0.799, "structure_is_from": "Alexandria"}], "energy_above_that_mixture_meV_per_atom": 60}, "notes_on_the_results": {"notes": ["The crystal lies 107 meV per atom above another structure of this formula, one from our own calculations in space group P4/nbm. That structure has a formation energy of −0.605 eV per atom and 15.6 Å³ per atom, and is listed with 12 atoms in its primitive cell. On its own mesh of k-points, that structure's gap is zero in r²SCAN.", "The relaxed crystal is itself among the listed phases, one from the Materials Project, and the Materials Project or the COD lists a sample in its space group.", "No lower state came from starting with parallel or opposed spins."]}, "run_times": {"relaxation_and_ground_state": ["r²SCAN single point, 9 runs (12 atoms): from 8 s (160 k-points, light settings) to 26 s (160 k-points, spin-polarised, light settings) on 4 vCPUs (AMD EPYC), summing to 2.1 min.", "r²SCAN single point, 4 runs (24 atoms, spin-polarised, light settings): from 11 s (80 k-points) to 16 s (100 k-points) on 16 vCPUs (AMD EPYC), summing to 54 s.", "r²SCAN relaxation, 2 runs (12 atoms): 8 s (180 k-points, 6 steps) and 10 s (448 k-points, 4 steps) on 16 vCPUs (AMD EPYC).", "r²SCAN single point with band energies (12 atoms, 250 k-points, bands at 138 k-points): 12 s on 16 vCPUs (AMD EPYC).", "Together these used 31 vCPU-minutes."]}}